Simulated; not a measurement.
{"material": "amorphous Sn₆₄Si₂₄Ga₁₂ oxide", "family": "amorphous oxide semiconductors", "design": {"base": "Sn", "second": "Ga", "second_percent": 12, "third": "Si", "third_percent": 24, "fourth": null, "fourth_percent": 0}, "nominal_atomic_percent": {"Ga": 4.08, "O": 65.99, "Si": 8.16, "Sn": 21.77}, "method": "The learned potential PET-MAD-S 1.6 cooled 6 melts of about 98 atoms (starting temperature 3600 to 4000 K) at 80 to 87 K/ps, with its pressure corrected to DFT's, to 45% of their starting temperature, and then to 300 K in a few ps. r²SCAN+rVV10 then relaxed each glass's atoms and volume at 0 K. Springs kept the hot anions from pairing. So fast a quench leaves more disorder than a real glass has, and the composition may really crystallise or unmix. VASP then calculated the cells in r²SCAN+rVV10 at one k-point, without spin. A cell counts as relaxed if no force is over 0.15 eV/Å. A learned potential proposes how the ions follow a strain or a field, and directions in which it slides are pinned. That can leave one cell's modulus a fifth too high. The moduli are Voigt's averages, an upper bound. Neighbours are counted within 1.32 times the cation's usual distance to its three nearest anions, and their means are over the cations. The mean bond length averages each kind of bond's median. The formation energy is from the elements' crystals and molecules, whose runs had their own cutoff and k-meshes, with no correction. The electrons' responses are plain r²SCAN's. ε∞ is from our DFT code, by perturbation theory on a 3×3×3 mesh, with the cells as VASP had relaxed them. The ions' part of κ is VASP's, with Born charges from a finite field at one k-point. The spectrum is VASP's, of independent electrons on a 3×3×3 mesh, with the empty bands raised by HSE06's shift. Tauc's line is fitted where α is 30,000 to 200,000 per cm, and no gap is given where it ends well below the cells' lowest transitions. The index is at 633 nm, from our DFT code's ε∞, with that spectrum's dispersion.", "check_against_measurements": {"summary": "Against measurements on dense films and bulk glasses of oxides and oxynitrides, this method's mean error, and its root-mean-square error in a change, were: density 1% low and 5% (45 cases); Young's modulus 18% low and 21% (29 cases); index 1% high and 3% (34 cases); dielectric constant κ 3% low and 37% (76 cases); Tauc gap 13% low and 23% (31 cases, and 1 with no value). Over amorphous materials of all sorts, they were 1% high and 2% for 50 bond lengths, and 1% high and 13% for 53 coordination numbers. No formation energy or thermal conductivity was compared. Those cases had ε∞ from VASP's finite field at one k-point, so the index and κ with our DFT code's ε∞ haven't been compared with measurements.", "properties": {"density": {"bar": "met", "least_change_taken_as_resolved": "12%"}, "Young's modulus": {"bar": "missed, with an error in a change of 21% (23% among films), against a bar of 11% and 64% for predicting no change", "least_change_taken_as_resolved": "26%"}, "refractive index": {"bar": "missed, with an error in a change of 4.1% among films, against a bar of 3.5% and 19% for predicting no change", "least_change_taken_as_resolved": "7%"}, "dielectric constant κ": {"bar": "missed, with an error in a change of 37% (45% among films), against a bar of 15% and 90% for predicting no change", "least_change_taken_as_resolved": "57%"}, "mean bond length": {"bar": "missed, with an error in a change of 2.7% among films, against a bar of 2% and 22% for predicting no change", "least_change_taken_as_resolved": "4%"}, "mean coordination number": {"bar": "missed, with an error in a change of 13% (15% among films), against a bar of 10% and 69% for predicting no change", "least_change_taken_as_resolved": "17%"}}}, "density_g_per_cm3": {"mean": 5.299, "standard_error": 0.045, "cells": 6}, "youngs_modulus_gpa": {"mean": 98.877, "standard_error": 3.782, "cells": 6}, "refractive_index": {"mean": 1.935, "standard_error": 0.01, "cells": 4}, "static_dielectric_constant": {"mean": 11.357, "standard_error": 0.501, "cells": 4}, "tauc_gap_ev": {"mean": 2.793, "standard_error": 0.03, "cells": 4}, "mean_coordination": {"mean": 5.174, "standard_error": 0.027, "cells": 6}, "mean_bond_length_angstrom": {"mean": 1.962, "standard_error": 0.002, "cells": 6}, "formation_energy_ev_per_atom": {"mean": -2.009, "standard_error": 0.004, "cells": 6}, "reuss_lower_bound_on_youngs_modulus_gpa": 87.986, "neighbours": {"Ga": {"O": {"number": 4.792, "median_distance_angstrom": 1.907}}, "O": {"Ga": {"number": 0.295, "median_distance_angstrom": 1.907}, "Si": {"number": 0.5, "median_distance_angstrom": 1.63}, "Sn": {"number": 1.872, "median_distance_angstrom": 2.059}}, "Si": {"O": {"number": 4.062, "median_distance_angstrom": 1.63}}, "Sn": {"O": {"number": 5.659, "median_distance_angstrom": 2.059}}}, "spectrum": {"note": "Near and below the gap it includes the defect states that so fast a quench leaves.", "photon_energy_ev": [1.8, 2.3, 2.8, 3.3, 3.8, 4.3, 4.8, 5.3, 5.8], "epsilon_2": [0.0, 0.001, 0.017, 0.099, 0.309, 0.635, 0.915, 1.101, 1.328]}, "notes_on_the_results": {"remarks": ["HSE06's highest filled and lowest empty levels at Γ, which may be a defect's, lie 2.72, 2.35, 2.79, 2.85 eV apart in the cells. It puts the six levels on each side of the gap 1.16 eV further apart, on average, than r²SCAN does.", "Tauc's line is fitted to the cells' mean r²SCAN spectrum of independent electrons, raised by that much, where α is 30,000 to 200,000 cm⁻¹. α first reaches 10,000 cm⁻¹ at 3.45 eV and 100,000 cm⁻¹ at 4.75 eV.", "The cells' own indices are 1.957, 1.916, 1.921, 1.944, and those cells' mean density is 5.322 g/cm³."]}, "run_times": ["r²SCAN response to a field in our DFT code, 4 runs (97 to 100 atoms): 27 to 33 s each on one H100."]}